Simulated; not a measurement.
{"formula": "CaCoN", "space_group": "P4/mmm", "property": "band gap", "method": {"name": "HSE06, without phonons or spin–orbit coupling", "program": "dft", "known_error": "In our tests on 44 magnetic insulators of 3d metals, HSE06 missed the measured gap, mostly an edge of absorption, by 0.7 eV on average, and was usually too wide."}, "notes": ["Whether the gap is direct is judged in the zone of the magnetic cell, which is twice as large as the crystal's primitive cell and folds its bands.", "HSE06 can open a false gap in a magnetic chalcogenide, pnictide or intermetallic compound of V, Cr, Fe, Co or Ni that is really a metal, or make a real gap far too wide: in one of our tests three times the measured one.", "The remaining notes are on the crystal's structure and ground state.", "r²SCAN can choose the wrong magnetic order, or give one to a crystal that really has none."], "caution": "The crystal's structure or ground state is in some doubt; see the notes after the results.", "values": {"band_gap_eV": 0.76, "gap_type": "direct", "least_direct_gap_eV": 0.76}, "structure": {"cell": {"a": 3.574, "c": 3.528}, "sites": [["Ca", "1a", 0, 0, 0], ["Co", "1d", 0.5, 0.5, 0.5], ["N", "1c", 0.5, 0.5, 0]], "relaxed_in": "r²SCAN", "starting_structure": "a calculated one from the Alexandria database"}, "ground_state": {"method": "r²SCAN", "program": "dft", "energy_above_hull_meV_per_atom": 23, "band_gap_eV": 0.19, "magnetic_order": "antiferromagnetic"}, "notes_on_the_results": {"notes": ["The remaining notes are on the crystal's structure and ground state.", "The crystal lies 23 meV per atom above another structure of this formula, one built by analogy with a form of CaNiN, in space group P4_2/mmc.", "Calculated moments can open a gap as narrow as this crystal's in one that is really a metal, as r²SCAN's do in TaSe₂, though a real gap may also be wider."]}, "run_times": {"this_property": ["HSE06 single point with band energies, 3 runs (6 atoms, 75 k-points, spin-polarised): from 11 s (bands at 3 k-points) to 13 s (bands at 6 k-points) on 16 vCPUs (AMD EPYC), summing to 37 s.", "PBEsol+U single point, 2 runs (6 atoms, 3×3×3 k-mesh, spin-polarised): 4 to 5 s each on 4 vCPUs (AMD EPYC).", "PBEsol+U search for the lowest filling of the orbitals (6 atoms, 3×3×3 k-mesh, spin-polarised, light settings): 8 s on 4 vCPUs (AMD EPYC).", "Together these used 11 vCPU-minutes."]}}